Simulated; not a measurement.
{"formula": "YMnInTe3", "space_group": "Cmcm", "property": "Bader charges", "method": {"name": "r²SCAN+rVV10, with Bader's analysis of the density", "program": "our DFT code", "known_error": "In our tests on over 100 crystals, our DFT code's and VASP's mean charges of an element differed by 0.01 e in the median, and by about 0.3 e at most, in perchlorates, where our DFT code's match a calculation with all the electrons."}, "notes": ["A Bader charge is not an oxidation state: in a salt it's usually smaller, and in an alloy it also counts how the atoms share the space.", "Our own script averages the atoms' charges, and gives any maximum of the density on a bond between two like atoms of a non-metal or metalloid to those atoms.", "The values leave out spin–orbit coupling.", "The remaining notes are on the crystal's structure and ground state.", "Without a U, the gap in r²SCAN+rVV10 of a compound with moments on an open d shell can be several times too narrow.", "r²SCAN+rVV10 can choose the wrong magnetic order, or give one to a crystal that really has none."], "values": {"mean_charges_e": {"Y": 1.83, "Mn": 0.85, "In": 0.59, "Te": -1.09}, "mean_basin_volumes_Å3": {"Y": 16.3, "Mn": 15.5, "In": 29.7, "Te": 42.3}}, "structure": {"cell": {"a": 4.351, "b": 15.004, "c": 11.546}, "sites": [["Y", "4a", 0, 0, 0], ["Mn", "4c", 0, 0.4632, 0.25], ["In", "4c", 0, 0.7565, 0.25], ["Te", "4c", 0, 0.0748, 0.25], ["Te", "8f", 0, 0.3614, 0.0584]], "relaxed_in": "r²SCAN+rVV10", "starting_structure": "a calculated one from the Open Quantum Materials Database"}, "ground_state": {"method": "r²SCAN+rVV10", "program": "our DFT code", "energy_above_hull_meV_per_atom": 31, "magnetic_order": "antiferromagnetic"}, "run_times": {"this_property": ["Our DFT code, r²SCAN+rVV10 single point with Bader charges (24 atoms, 60 k-points, spin-polarised): 54 s on 16 vCPUs (AMD EPYC)."]}}